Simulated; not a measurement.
{"formula": "CsNaTe", "space_group": "P4/nmm", "property": "point defect", "of": {"defect": "interstitial Na"}, "method": {"name": "r²SCAN+rVV10 supercell at one k-point, searched from several starting structures in PBEsol, corrected for its size, and set against HSE06's band edges", "program": "VASP 6.6.1, with our DFT code for the band edges and the permittivity, and pydefect 0.10.1 for the correction"}, "notes": ["Charges from +1 to −1 were calculated, in a supercell of 48 atoms whose images lie 13.6 Å apart. There, at one mean-value k-point, away from Γ, VASP relaxed six defect structures with PBEsol, and then, with r²SCAN+rVV10, the best at each charge that the defect held. A relaxation stops, often at its first step in the second functional, once it is predicted to gain under 4 meV more in the first or 8 meV in the second, and that gain is counted. One that runs out of steps may have up to 50 meV left. The size correction (after Kumagai and Oba) uses a static permittivity of 7.3 to 7.6 by axis.", "Only its likeliest places were calculated, so a lower one may have been missed. Only the nearest neighbours are listed, so longer bonds may be left out. HSE06 often makes so wide a gap too narrow, by a few tenths of an eV or, in the widest, by over 2 eV, so levels may lie further from one edge or both than is given, and one just inside the true gap may be missed. The edges' error also passes into the formation energies of charged states, and of those with a shallow or localised carrier.", "The remaining notes are on the crystal's structure and ground state.", "The gap in r²SCAN+rVV10 is typically 20 to 30% too narrow, by our tests.", "With spin–orbit coupling a gap in r²SCAN+rVV10 is usually too narrow, so it needn't be nearer the real one than the gap without."], "caution": "The crystal's structure or ground state is in some doubt; see the notes after the results.", "structure": {"origin_choice": 2, "cell": {"a": 5.278, "c": 8.508}, "sites": [["Cs", "2c", 0.25, 0.25, 0.3449], ["Na", "2a", 0.75, 0.25, 0], ["Te", "2c", 0.25, 0.25, 0.7998]], "relaxed_in": "r²SCAN+rVV10", "starting_structure": "a calculated one from the Materials Project"}, "values": {"host_band_gap_eV": 2.9, "stable_charges": [1, 0], "transition_levels": [{"charges": "+1/0", "above_valence_band_eV": 2.84, "below_conduction_band_eV": 0.06, "kind": "shallow donor"}], "formation_energy_with_fermi_level_at_valence_band_top_eV": {"+1": -1.25, "0": 1.58}, "formation_energy_with_fermi_level_in_mid_gap_eV": 0.19, "growth_for_these_energies": {"favours_the_defect": "most", "chemical_potentials_from_elements_at_0_K_eV": {"Na": 0.0}, "in_equilibrium_with": ["elemental Na"]}, "opposite_growth": {"chemical_potentials_from_elements_at_0_K_eV": {"Na": -1.52}, "in_equilibrium_with": ["solid Cs₂Te₂ from the Materials Project"], "adds_to_formation_energy_eV": 1.52}}, "ground_state": {"method": "r²SCAN+rVV10", "program": "our DFT code", "energy_above_hull_meV_per_atom": 0, "magnetic_order": "none"}, "notes_on_the_results": {"notes": ["Aligned by the mean electrostatic potential, HSE06's valence-band top lies 0.28 eV below r²SCAN+rVV10's, and its conduction-band bottom 0.02 eV above r²SCAN+rVV10's, whose gap is 2.59 eV with the supercell's settings. These values leave out spin–orbit coupling, which narrows the ground state's gap by 0.25 eV. Unless it is said below, a deep level stays put while those edges move, so its depth changes by that edge's shift.", "The level (+1/0) is shallow: no deeper state of its electron was found by a search that began in PBEsol, and a hydrogen-like model with a calculated band mass of 0.25 free-electron masses binds it by roughly 0.061 eV.", "At a charge of +1, it has 4 Te at 3.32 to 3.41 Å and 4 Cs at 3.37 to 3.41 Å.", "With the Fermi level less than 1.25 eV above the valence-band top its energy is below zero, so it would form until it had pushed the Fermi level back.", "The remaining notes are on the crystal's structure and ground state.", "Learned potentials relaxed some other structures of this formula and put them higher, and DFT didn't calculate them, so one may still be lower."], "on_the_method": {"known_error": "This sort of defect wasn't checked systematically, but donors' levels deeper than 0.1 eV were 0.4 eV from measured ones on average, and anion vacancies' 0.6 eV; formation energies were 0.5 eV off for Schottky and Frenkel pairs, nearly all in halides, and a like calculation of neutral oxygen vacancies was 0.8 eV off."}}, "run_times": {"this_property": ["Our DFT code, r²SCAN single point, 2 runs (6 atoms): 7 s (36 k-points) and 8 s (150 k-points) on 4 vCPUs (AMD EPYC).", "Our DFT code, r²SCAN single point with band energies, 2 runs (6 atoms, 36 k-points): 8 s (bands at 12 k-points) and 12 s (bands at 46 k-points) on 4 vCPUs (AMD EPYC).", "Our DFT code, HSE06 single point with band energies (6 atoms, 75 k-points, bands at 2 k-points): 43 s on 16 vCPUs (Intel Xeon).", "Our DFT code, r²SCAN single point with band energies (6 atoms, 72 k-points, bands at 4 k-points): 13 s on 4 vCPUs (Intel Xeon).", "Our DFT code, r²SCAN DFPT Γ-point phonons, permittivity and Born charges with their ground state (6 atoms, 64 k-points, further k-points of its own for the field's response): 15 s on 16 vCPUs (AMD EPYC).", "pydefect, finite-size charge corrections, 6 runs: 2 to 4 s each on 4 vCPUs (Intel Xeon), summing to 18 s.", "Its runs, timed or not, include those on the perfect crystal, and any on an element, but not those behind its hull of competing phases."]}}